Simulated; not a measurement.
{"series": "Core levels of the products of the adsorption of compounds of S on bare TiN(100)", "what_changes": "the ligands", "about": "These values are gathered from the members' own records, and the series may have further members that aren't given here. A pair of members is compared in the methods that have both. The methods disagree on it if two put it in opposite orders, each by more than any stated margin, and it's otherwise too close to tell if one is within that margin. Signs are counted likewise. A percentage is null where the mean size is within the margin. Agreement between methods doesn't show that they're right.", "quantities": [{"quantity": "shift of the named atom's line from the free molecule's, in eV", "methods_and_checks": ["Plane-wave PAW DFT in VASP 6.6.1, as the difference of total energies with and without a core hole, corrected on a surface for the hole's periodic images. Each functional takes the same structure, which r²SCAN+rVV10 in our DFT code relaxed, mostly from a learned potential's proposal. Each element's binding energies are tied to one measured line, so the functionals' agreement on their size shows little, and it's their changes between members that test them. The runs have a frozen core, and on our test molecules r²SCAN's 2p shifts of Al, Si, P and S were on average 6 to 7% larger than all-electron PySCF's, by up to 0.6 eV, and some metals' were off by as large a share or more. A small shift whose initial- and final-state parts nearly cancel can be off by a larger one. A member with unlike atoms of an element gives the sort that its note names. Unless the quantity names an element, that atom can be of another element from one member to the next, as the one that binds comes first. Outside metals each face has its own zero, its vacuum level, so a change of binding energy between faces includes that of their potentials, and spectra wouldn't show it as it stands. Members can differ in their site and coverage, and their own records have the known errors."], "members": [{"member": "SOCl2", "note": "2p3/2 of Cl, bonded to Ti of the surface; counted from free SOCl2's Cl bonded to S; its sort is unchecked against measurements", "r²SCAN": -5.9, "RPBE": -5.88, "PBEsol": -5.71}, {"member": "SF4", "note": "2p3/2 of S in FS, bonded to F, and to 2 Ti of the surface; counted from free SF4's S bonded to 4 F; its sort is unchecked against measurements", "r²SCAN": -11.99, "RPBE": -11.7, "PBEsol": -11.41}, {"member": "SF6", "note": "1s of F, bonded to Ti of the surface; counted from free SF6's F bonded to S; its sort is unchecked against measurements", "r²SCAN": -8.43, "RPBE": -8.3, "PBEsol": -8.17}], "agreement": {"margin": 0.1, "all methods": {"on_each_member's_sign": {"agree": 3, "disagree": 0}, "on_each_pair's_order": {"agree": 3, "disagree": 0}}, "RPBE against r²SCAN": {"on_each_member's_sign": {"agree": 3, "disagree": 0}, "on_each_pair's_order": {"agree": 3, "disagree": 0}, "mean_difference": 0.147, "mean_absolute_difference_as_percent_of_the_mean_size": 1.7, "mean_absolute_difference_in_changes_between_members_as_percent_of_their_mean_size": 4.4}, "PBEsol against r²SCAN": {"on_each_member's_sign": {"agree": 3, "disagree": 0}, "on_each_pair's_order": {"agree": 3, "disagree": 0}, "mean_difference": 0.343, "mean_absolute_difference_as_percent_of_the_mean_size": 3.9, "mean_absolute_difference_in_changes_between_members_as_percent_of_their_mean_size": 6.4}}}, {"quantity": "S 2p3/2 binding energy from the Fermi level, in eV", "methods_and_checks": ["Plane-wave PAW DFT in VASP 6.6.1, as the difference of total energies with and without a core hole, corrected on a surface for the hole's periodic images. Each functional takes the same structure, which r²SCAN+rVV10 in our DFT code relaxed, mostly from a learned potential's proposal. Each element's binding energies are tied to one measured line, so the functionals' agreement on their size shows little, and it's their changes between members that test them. The runs have a frozen core, and on our test molecules r²SCAN's 2p shifts of Al, Si, P and S were on average 6 to 7% larger than all-electron PySCF's, by up to 0.6 eV, and some metals' were off by as large a share or more. A small shift whose initial- and final-state parts nearly cancel can be off by a larger one. A member with unlike atoms of an element gives the sort that its note names. Unless the quantity names an element, that atom can be of another element from one member to the next, as the one that binds comes first. Outside metals each face has its own zero, its vacuum level, so a change of binding energy between faces includes that of their potentials, and spectra wouldn't show it as it stands. Members can differ in their site and coverage, and their own records have the known errors."], "members": [{"member": "SOCl2", "note": "2p3/2 of S in OS, bonded to O, and to Ti of the surface; its sort is unchecked against measurements", "r²SCAN": 161.9, "RPBE": 161.91, "PBEsol": 161.99}, {"member": "SF4", "note": "2p3/2 of S in FS, bonded to F, and to 2 Ti of the surface; its sort is unchecked against measurements", "r²SCAN": 162.71, "RPBE": 162.66, "PBEsol": 162.73}, {"member": "SF6", "note": "2p3/2 of S in F2S (which has no bond to the surface), bonded to 2 F; its own record has a doubt; its sort is unchecked against measurements", "r²SCAN": 164.82, "RPBE": 164.67, "PBEsol": 164.69}], "agreement": {"margin": 0.1, "all methods": {"on_each_member's_sign": {"agree": 3, "disagree": 0}, "on_each_pair's_order": {"agree": 3, "disagree": 0}}, "RPBE against r²SCAN": {"on_each_member's_sign": {"agree": 3, "disagree": 0}, "on_each_pair's_order": {"agree": 3, "disagree": 0}, "mean_difference": -0.0633, "mean_absolute_difference_as_percent_of_the_mean_size": 0.0, "mean_absolute_difference_in_changes_between_members_as_percent_of_their_mean_size": 5.5}, "PBEsol against r²SCAN": {"on_each_member's_sign": {"agree": 3, "disagree": 0}, "on_each_pair's_order": {"agree": 3, "disagree": 0}, "mean_difference": -0.00667, "mean_absolute_difference_as_percent_of_the_mean_size": 0.0, "mean_absolute_difference_in_changes_between_members_as_percent_of_their_mean_size": 7.5}}}, {"quantity": "shift from the substrate's own line, of a surface atom that the species has changed, in eV", "methods_and_checks": ["Plane-wave PAW DFT in VASP 6.6.1, as the difference of total energies with and without a core hole, corrected on a surface for the hole's periodic images. Each functional takes the same structure, which r²SCAN+rVV10 in our DFT code relaxed, mostly from a learned potential's proposal. Each element's binding energies are tied to one measured line, so the functionals' agreement on their size shows little, and it's their changes between members that test them. The runs have a frozen core, and on our test molecules r²SCAN's 2p shifts of Al, Si, P and S were on average 6 to 7% larger than all-electron PySCF's, by up to 0.6 eV, and some metals' were off by as large a share or more. A small shift whose initial- and final-state parts nearly cancel can be off by a larger one. A member with unlike atoms of an element gives the sort that its note names. Unless the quantity names an element, that atom can be of another element from one member to the next, as the one that binds comes first. Outside metals each face has its own zero, its vacuum level, so a change of binding energy between faces includes that of their potentials, and spectra wouldn't show it as it stands. Members can differ in their site and coverage, and their own records have the known errors."], "members": [{"member": "SOCl2", "note": "2p3/2 of surface Ti bonded to 5 N, and to O of the species; its sort is unchecked against measurements", "r²SCAN": 0.65, "RPBE": 0.54, "PBEsol": 0.5}, {"member": "SF4", "note": "2p3/2 of surface Ti bonded to 5 N, and to F of the species; its sort is unchecked against measurements", "r²SCAN": 1.0, "RPBE": 0.89, "PBEsol": 0.87}, {"member": "SF6", "note": "2p3/2 of surface Ti bonded to 5 N, and to F of the species; its sort is unchecked against measurements", "r²SCAN": 0.94, "RPBE": 0.83, "PBEsol": 0.81}], "agreement": {"margin": 0.1, "all methods": {"on_each_member's_sign": {"agree": 3, "disagree": 0}, "on_each_pair's_order": {"agree": 2, "disagree": 0, "too_close_to_tell": 1}}, "RPBE against r²SCAN": {"on_each_member's_sign": {"agree": 3, "disagree": 0}, "on_each_pair's_order": {"agree": 2, "disagree": 0, "too_close_to_tell": 1}, "mean_difference": -0.11, "mean_absolute_difference_as_percent_of_the_mean_size": 12.7, "mean_absolute_difference_in_changes_between_members_as_percent_of_their_mean_size": 0.0}, "PBEsol against r²SCAN": {"on_each_member's_sign": {"agree": 3, "disagree": 0}, "on_each_pair's_order": {"agree": 2, "disagree": 0, "too_close_to_tell": 1}, "mean_difference": -0.137, "mean_absolute_difference_as_percent_of_the_mean_size": 15.8, "mean_absolute_difference_in_changes_between_members_as_percent_of_their_mean_size": 5.7}}}, {"quantity": "F 1s binding energy from the Fermi level, in eV", "methods_and_checks": ["Plane-wave PAW DFT in VASP 6.6.1, as the difference of total energies with and without a core hole, corrected on a surface for the hole's periodic images. Each functional takes the same structure, which r²SCAN+rVV10 in our DFT code relaxed, mostly from a learned potential's proposal. Each element's binding energies are tied to one measured line, so the functionals' agreement on their size shows little, and it's their changes between members that test them. The runs have a frozen core, and on our test molecules r²SCAN's 2p shifts of Al, Si, P and S were on average 6 to 7% larger than all-electron PySCF's, by up to 0.6 eV, and some metals' were off by as large a share or more. A small shift whose initial- and final-state parts nearly cancel can be off by a larger one. A member with unlike atoms of an element gives the sort that its note names. Unless the quantity names an element, that atom can be of another element from one member to the next, as the one that binds comes first. Outside metals each face has its own zero, its vacuum level, so a change of binding energy between faces includes that of their potentials, and spectra wouldn't show it as it stands. Members can differ in their site and coverage, and their own records have the known errors."], "members": [{"member": "SF4", "note": "1s of F, bonded to Ti of the surface; its sort is unchecked against measurements", "r²SCAN": 683.88, "RPBE": 683.81, "PBEsol": 683.85}, {"member": "SF6", "note": "1s of F, bonded to Ti of the surface; its sort is unchecked against measurements", "r²SCAN": 683.74, "RPBE": 683.67, "PBEsol": 683.72}], "agreement": {"margin": 0.1, "all methods": {"on_each_member's_sign": {"agree": 2, "disagree": 0}, "on_each_pair's_order": {"agree": 1, "disagree": 0}}, "RPBE against r²SCAN": {"on_each_member's_sign": {"agree": 2, "disagree": 0}, "on_each_pair's_order": {"agree": 1, "disagree": 0}, "mean_difference": -0.07, "mean_absolute_difference_as_percent_of_the_mean_size": 0.0, "mean_absolute_difference_in_changes_between_members_as_percent_of_their_mean_size": 0.0}, "PBEsol against r²SCAN": {"on_each_member's_sign": {"agree": 2, "disagree": 0}, "on_each_pair's_order": {"agree": 1, "disagree": 0}, "mean_difference": -0.025, "mean_absolute_difference_as_percent_of_the_mean_size": 0.0, "mean_absolute_difference_in_changes_between_members_as_percent_of_their_mean_size": 7.1}}}]}